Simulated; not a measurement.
{"formula": "CrFe2Rh5", "space_group": "Pbam", "property": "Bader charges", "method": {"name": "r²SCAN, with Bader's analysis of the density", "program": "our DFT code", "known_error": "In our tests on over 100 crystals, our DFT code's and VASP's mean charges of an element differed by 0.01 e in the median, and by about 0.3 e at most, in perchlorates, where our DFT code's match a calculation with all the electrons."}, "notes": ["Sites are numbered by element in the order of the structure's list, and are given only where an element's atoms differ by 0.05 e or more.", "A Bader charge is not an oxidation state: in a salt it's usually smaller, and in an alloy it also counts how the atoms share the space.", "Our own script averages the atoms' charges, and gives any maximum of the density on a bond between two like atoms of a non-metal or metalloid to those atoms.", "Electrons between the atoms, as in an electride, count as an atom's unless the density has a maximum there.", "The remaining notes are on the crystal's structure and ground state.", "r²SCAN puts the magnetic metals Cr, Fe and Co too low in energy beside many of their compounds, so one that has been made can seem unstable, most of all where that element is among its competing phases.", "r²SCAN can give a metal moments that are too large, or that the real one lacks, and can choose the wrong order."], "values": {"mean_charges_e": {"Cr": 0.9, "Fe": 0.66, "Rh": -0.44}, "charges_of_unlike_sites_e": {"Rh1": -0.47, "Rh2": -0.38, "Rh3": -0.49}, "mean_basin_volumes_Å3": {"Cr": 10.0, "Fe": 10.3, "Rh": 15.4}}, "structure": {"cell": {"a": 5.3, "b": 10.593, "c": 3.829}, "sites": [["Cr", "2a", 0, 0, 0], ["Fe", "4h", 0.2326, 0.3717, 0.5], ["Rh", "2c", 0, 0.5, 0], ["Rh", "4g", 0.0189, 0.7538, 0], ["Rh", "4h", 0.2317, 0.1207, 0.5]], "relaxed_in": "r²SCAN", "starting_structure": "a calculated one from the Alexandria database"}, "ground_state": {"method": "r²SCAN", "program": "our DFT code", "energy_above_hull_meV_per_atom": 55, "magnetic_order": "ferrimagnetic"}, "run_times": {"this_property": ["Our DFT code, r²SCAN single point with Bader charges (16 atoms, 420 k-points, spin-polarised): 64 s on 16 vCPUs (AMD EPYC)."]}}